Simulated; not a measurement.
{"formula": "Sr3Ni6Sb4As2", "space_group": "Immm", "property": "optical response and colour of a metal", "method": {"name": "r²SCAN", "program": "dft", "known_error": "In our tests on 21 metals, its reflectance near 633 nm missed the measured one by 4 percentage points in the median, but by 19 to 28 in copper, TiN and AuAl₂, and in an earlier test by 38 in VN."}, "notes": ["The spectrum is that of independent particles, without local fields or spin–orbit coupling. The free electrons' damping isn't calculated, but taken as 0.1 eV. The transitions between bands are smeared by 0.1 eV, and their lifetimes, which would smooth peaks and dips, are left out.", "A reflectance is a flat surface's at normal incidence, and the colour is that of its mirror reflection in daylight. They and ε are means over polarisations. The film is free-standing and has that mean ε, and the sunlight is AM1.5G. The sphere is far smaller than the wavelength, and a value for a range is a mean over photon energy.", "The lowest plasmon is taken as the first energy at which ε₁ rises through zero with an ε₂ under 2, or under 5 if that zero is sharp. The strongest peak of energy loss can lie far higher."], "values": {"unscreened_plasma_energy_of_free_electrons_eV": 3.82, "least_unscreened_plasma_energy_over_polarisations_eV": 2.66, "polarisation_of_plasmon_and_onset": "along b", "lowest_plasmon_eV": 2.47, "interband_onset_eV": null, "width_of_clear_window_above_plasmon_eV": 0.0, "reflectance_percent": {"450 nm": 34, "550 nm": 48, "633 nm": 55, "650 nm": 56}, "permittivity_at_633_nm": {"ε1": -3.5, "ε2": 12}, "interband_ε2": {"0.5 eV": 42, "0.75 eV": 24, "1 eV": 21, "1.25 eV": 22, "1.5 eV": 17, "2 eV": 11, "3 eV": 8.3, "5 eV": 7.2}, "plasmonic_quality_−ε1/ε2_at_633_nm": 0.29, "colour_CIELAB": {"L*": 74, "a*": 4, "b*": 16, "C*": 17}, "sunlight_absorbed_by_an_opaque_piece_percent": 47, "daylight_through_a_10_nm_film_percent": 42, "width_of_hyperbolic_range_eV": 0.0, "absorption_of_a_small_sphere_in_water_um2_per_um3": {"400 to 700 nm": 24, "700 to 1350 nm": 7.0}, "mean_interband_ε2_from_800_to_2500_nm": 23}, "structure": {"cell": {"a": 4.302, "b": 10.693, "c": 13.044}, "sites": [["Sr", "2a", 0, 0, 0], ["Sr", "4i", 0, 0, 0.3388], ["Ni", "4h", 0, 0.2336, 0.5], ["Ni", "8l", 0, 0.2592, 0.1488], ["Sb", "8l", 0, 0.3555, 0.3292], ["As", "4g", 0, 0.3692, 0]], "relaxed_in": "r²SCAN", "starting_structure": "a calculated one, made by putting other elements into a structure from the Materials Project or the Crystallography Open Database and relaxing it with the learned potential PET-OMat"}, "ground_state": {"method": "r²SCAN", "program": "dft", "energy_above_hull_meV_per_atom": 25, "magnetic_order": "none"}, "notes_on_the_results": {"notes": ["The free electrons' plasma energy is 3.82 eV (3.9 along a, 4.6 along b and 2.7 along c). The plasmon is given for light polarised along b, where the crystal conducts best. With the transitions between bands, the lowest plasmon lies at 2.47 eV, where that polarisation's ε₁ rises through zero and ε₂, with the free electrons' part, is 3.8. With such a loss a zero counts only if its width is under a fifth of its energy, and this one's width is 0.45 eV. By axis, the lowest plasmons are: none under 8 eV (a zero at 1.07 eV is too damped) along a, 2.47 eV along b and none under 8 eV (a zero at 1.31 eV is too damped) along c.", "Up to 8 eV, the mean ε₂ of the transitions between bands has a local peak of 7.5 at 6.6 eV. For light polarised along b, the ε₂ of the transitions between bands is already over 1 at 0.3 eV, the lowest energy that is looked at, so no onset is given. It is over 1 at the plasmon, so no clear window, in which it would stay under 1, opens there.", "At 633 nm, by axis, ε is −1.0 + 13i along a, −8.3 + 7.8i along b and −1.1 + 15i along c. Depending on the polarisation, it reflects 49% along a, 66% along b and 51% along c, a contrast of 18 points by the unrounded values.", "Between 0.5 and 5 eV, a small sphere of it in water absorbs with its most prominent peak at 2.32 eV, where its cross-section for each volume is 33 μm² per μm³ and ε is −2.5 + 4.2i for the polarisation that absorbs most. By 5 eV that cross-section has risen further, to 57. The sphere's plasmon needs ε₁ near −3.5 and a small ε₂.", "From 4.90 eV to 5.78 eV, ε₁ is negative for one polarisation and positive for another, and that is the widest of several such stretches. But to count as hyperbolic it has to be larger in size than ε₂ in both, and no such range is 0.05 eV wide. Within that stretch it comes nearest at 5.44 eV, where ε is 1.6 + 5.6i along a, −1.2 + 6.8i along b and 1.8 + 5.8i along c."]}, "run_times": {"this_property": ["r²SCAN single point with independent-particle optics (15 atoms, 192 k-points, 247 bands, k·p interpolation between the k-points): 5.6 min on 4 vCPUs (AMD EPYC)."]}}